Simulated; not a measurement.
{"formula": "Mg4NbRh5", "space_group": "P4/mmm", "property": "Bader charges", "method": {"name": "r²SCAN, with Bader's analysis of the density", "program": "our DFT code", "known_error": "In our tests on over 100 crystals, our DFT code's and VASP's mean charges of an element differed by 0.01 e in the median, and by about 0.3 e at most, in perchlorates, where our DFT code's match a calculation with all the electrons."}, "notes": ["Sites are numbered by element in the order of the structure's list, and are given only where an element's atoms differ by 0.05 e or more.", "A Bader charge is not an oxidation state: in a salt it's usually smaller, and in an alloy it also counts how the atoms share the space.", "Our own script averages the atoms' charges, and gives any maximum of the density on a bond between two like atoms of a non-metal or metalloid to those atoms.", "Electrons between the atoms, as in an electride, count as an atom's unless the density has a maximum there."], "values": {"mean_charges_e": {"Mg": 1.58, "Nb": 1.36, "Rh": -1.54}, "charges_of_unlike_sites_e": {"Rh1": -1.61, "Rh2": -1.35, "Rh3": -1.69}, "mean_basin_volumes_Å3": {"Mg": 5.2, "Nb": 12.7, "Rh": 23.6}}, "structure": {"cell": {"a": 3.14, "c": 15.351}, "sites": [["Mg", "2g", 0, 0, 0.2079], ["Mg", "2g", 0, 0, 0.4016], ["Nb", "1a", 0, 0, 0], ["Rh", "1d", 0.5, 0.5, 0.5], ["Rh", "2h", 0.5, 0.5, 0.0965], ["Rh", "2h", 0.5, 0.5, 0.3009]], "relaxed_in": "r²SCAN", "starting_structure": "a calculated one from the Open Quantum Materials Database"}, "ground_state": {"method": "r²SCAN", "program": "our DFT code", "energy_above_hull_meV_per_atom": 79, "magnetic_order": "none"}, "run_times": {"this_property": ["Our DFT code, r²SCAN single point with Bader charges (10 atoms, 576 k-points): 24 s on 4 vCPUs (AMD EPYC)."]}}